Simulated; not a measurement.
{"formula": "ZrPt", "space_group": "Cmcm", "property": "relaxed structure and formation energy", "method": {"name": "r²SCAN", "program": "dft", "known_error": "On alloys and other crystals with few anions or none in our tests, it missed measured formation enthalpies by 0.05 eV per atom and volumes by 1.5% on average. Its competing phases and elements may have used any of our builds. Put on one zero, their energies agreed within 0.13 meV per atom in nine of ten, but about one magnetic run in fifty ended in another state."}, "notes": ["The values with spin–orbit coupling rest on a further run, with no atom moved. All the others leave it out.", "The hull is built from a list of measured and predicted phases of these elements, in the same method. Most of those were relaxed by a learned potential and then loosely by DFT, which in a few left the potential's cell as it was.", "In our tests the cohesive energies of 22 transition metals missed by 0.4 eV per atom on average, and a compound carries its elements' errors in proportion.", "The states at the Fermi level are averaged over about 0.1 eV.", "The formation energy is relative to ω-Zr (lower in r²SCAN than its usual form) and fcc Pt."], "structure": {"cell": {"a": 3.442, "b": 10.397, "c": 4.279}, "sites": [["Zr", "4c", 0, 0.1411, 0.25], ["Pt", "4c", 0, 0.4077, 0.25]], "relaxed_in": "r²SCAN", "before_relaxation": {"source": "a guess, made by putting other elements into a known structure and scaling its cell", "space_group": "P2_1/m", "cell": {"a": 3.229, "b": 4.597, "c": 5.225, "beta": 97.94}, "sites": [["Zr", "2e", 0.0887, 0.25, 0.2816], ["Pt", "2e", 0.4613, 0.25, 0.8252]]}}, "values": {"formation_energy_eV_per_atom": -1.206, "energy_above_hull_meV_per_atom": 0, "cohesive_energy_eV_per_atom": 6.89, "band_gap_eV": 0.0, "states_at_fermi_level_per_eV_per_atom": 0.38, "unenhanced_sommerfeld_coefficient_mJ_per_K2_per_mol_of_atoms": 0.9, "density_g_per_cm3": 12.42, "volume_Å3_per_atom": 19.14, "magnetic_order": "none", "formation_energy_with_spin_orbit_eV_per_atom": -1.199, "band_gap_with_spin_orbit_eV": 0.0, "states_at_fermi_level_with_spin_orbit_per_eV_per_atom": 0.38, "dimensions_of_bonding": 3, "is_polar": false, "nearest_neighbours_Å": {"Zr–Pt": 2.77}, "neighbours": {"Zr": "7 Pt (1 at 2.77, 4 at 2.79 and 2 at 2.98 Å) and 8 Zr (2 at 3.44, 4 at 3.56 and 2 at 3.63 Å)", "Pt": "7 Zr (1 at 2.77, 4 at 2.79 and 2 at 2.98 Å) and 2 Pt at 2.87 Å"}, "lowest_mixture_of_other_formulas": [{"formula": "Zr7Pt10", "space_group": "Cmce", "share_of_atoms": 0.586, "formation_energy_eV_per_atom": -1.187, "structure_is_from": "the Materials Project"}, {"formula": "Zr5Pt3", "space_group": "P6_3/mcm", "share_of_atoms": 0.414, "formation_energy_eV_per_atom": -0.904, "structure_is_from": "the Materials Project"}], "energy_above_that_mixture_meV_per_atom": -136}, "measured": ["Measured: band gap 0 eV (a metal, no gap).", "Measured: formation enthalpy -190 kJ/mol.", "Measured: formation enthalpy -190 kJ/mol, or -0.99 eV/atom.", "Measured on ZrPt (Pm-3m): volume 18.13 Å³/atom (diffraction)."], "notes_on_the_results": {"notes": ["DFT reaches this structure both by itself and after a learned potential has taken the relaxation's first steps. No distortion of lower symmetry was looked for, except any that an order of spins or orbitals brings, so the crystal may be unstable against one.", "The crystal's relaxation began in space group P2_1/m with 4 atoms in the primitive cell, and ended within 0.03 Å of the higher symmetry of space group Cmcm.", "Learned potentials relaxed some other structures of this formula and put them higher, and DFT didn't calculate them. The nearest are in space groups Pmma and Pm-3m, and are estimated to lie about 135 and 220 meV per atom higher.", "The relaxed crystal is itself among the listed phases, one from the Materials Project, and the Materials Project or the COD lists a sample in that entry's space group, which needn't be the relaxed crystal's.", "No lower state came from starting with parallel spins."]}, "run_times": {"relaxation_and_ground_state": ["The learned potential PET-MAD, first guess at the structure, which DFT may not use (4 atoms): 11 s on 4 vCPUs (AMD EPYC).", "r²SCAN single point, 5 runs (4 atoms): from 11 s (126 k-points, spin-polarised) to 17 s (420 k-points, spin-polarised, light settings) on 4 vCPUs (Intel Xeon), summing to 64 s.", "r²SCAN relaxation, 2 runs (4 atoms): 10 s (528 k-points, 8 steps) and 37 s (2,772 k-points, 6 steps) on 16 vCPUs (Intel Xeon).", "r²SCAN relaxation, 3 runs (4 atoms): from 11 s (200 k-points, 3 steps) to 30 s (480 k-points, 7 steps) on 4 vCPUs (Intel Xeon), summing to 61 s.", "r²SCAN single point with band energies (4 atoms, 576 k-points, bands at 730 k-points): 10 s on 16 vCPUs (Intel Xeon).", "r²SCAN single point with density of states (4 atoms, 1,836 k-points): 13 s on 16 vCPUs (Intel Xeon).", "r²SCAN+SOC single point with density of states (4 atoms, 1,836 k-points): 54 s on 16 vCPUs (Intel Xeon).", "Together these used 42 vCPU-minutes."]}}